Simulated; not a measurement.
{"title": "Selective deposition: Hf(NMe₂)₄ [tetrakis(dimethylamido)hafnium] on a layer of the inhibitor Hacac [acetylacetone (enol)] on bare Mo(110)", "layer": {"each_molecule_binds_by": "Hacac → C₅H₇O₂* + ½ H₂", "molecules_in_the_full_cell": 5, "molecules_per_nm2": 3.3, "note": "The layer is taken as given here, whether or not it would form and last at a process's temperature."}, "notation": "A star marks what is bound to the surface, and an inhibitor's group is written as its formula in square brackets.", "series": [{"series": "Selective deposition: Hf(NMe₂)₄ [tetrakis(dimethylamido)hafnium] on a layer of Hacac [acetylacetone (enol)] on each surface", "what_changes": "the surface"}, {"series": "Selective deposition: each precursor on a layer of Hacac [acetylacetone (enol)] on bare Mo(110)", "what_changes": "the precursor"}, {"series": "Selective deposition: Hf(NMe₂)₄ [tetrakis(dimethylamido)hafnium] on a layer of each inhibitor on bare Mo(110)", "what_changes": "the inhibitor"}], "method": {"slab": "The slab was cut from the bulk crystal, with 4 atomic layers. The lowest 2 are held at the bulk's places. Its pattern was then repeated in a wider cell. Learned potentials proposed the layer's packing. For this record DFT relaxed all but the 44 held atoms of the slab's 158 (Mo₈₈C₂₅H₃₅O₁₀), in a periodic cell of 12.96 by 13.34 Å at 117° (1.54 nm²) that is 30 Å high. Those atoms and that height are the full layer's.", "dft": "Plane-wave PAW DFT, with a cutoff of 540 eV (around which the plane waves fade out), a 2×2 mesh of k-points shifted from Γ by 0.5 and 0.5 of a step, Gaussian smearing of 0.2 eV and a dipole correction. Each gas is one molecule in a box, at the same cutoff. Structures were converged on r²SCAN+rVV10's own forces, to 0.05 eV/Å, or at worst 0.1, unless a doubt says otherwise, by our optimiser, in which a learned potential only chooses the next point. Each energy is then a single point with a search for lower electronic states, magnetic ones included. The values in optB88-vdW and rev-vdW-DF2 are such single points on r²SCAN+rVV10's structures, and not those methods' own minima or saddles.", "search": "The structures were proposed by the potential PET-MAD (PET-MAD-S 1.6, learned from r²SCAN without spin), with D3(BJ) added. For binding, the whole precursor was dropped on the layer from up to 30 starts, and the lowest were briefly annealed with the layer. A reaction's own start counts as bound too, unless the potential's way in to it has a hump that would hinder it. A lower start behind such a hump is noted, or listed as a reaction if it binds by over 1.8 eV. Each search's energies count from the lowest, in DFT, of a few forms of the layer alone, among them any lower one that it had itself made. These reactions were searched, unless a note says otherwise: the sort that is fastest on the clean face and up to two others, at the roomiest places that the layer leaves, and the likeliest of a few sorts of attack on the inhibitor. For each, the precursor was lowered into the layer from up to 30 starts, held with its bonds half made, and annealed. The lowest structures were climbed to saddles, or scanned along those bonds. Where the top was low, the precursor was also drawn back out by stages, to look for a higher point on its way in. DFT then converged the best path's top and its products, but didn't follow the path between them. A saddle has a negative curvature in DFT along the reacting bonds, and may have soft unstable motions besides. Where none was reached, the top is a structure that springs held, without the springs' energy, which can lie above or below the true saddle. Where the way in has a top too, the values are for the one whose free energy at 500 K is estimated to be higher, and each rate takes whichever is higher by its own method and temperature. A second learned potential also annealed some of the best structures, and its structure is used where DFT found that clearly lower. A lower pose or path, or another reaction altogether, may exist.", "states": "All of these are r²SCAN+rVV10's, unless a key names another method. An atom's number is its place in the cell, and a bonded neighbour is any atom within about 1.3 times the sum of the covalent radii, which at a saddle can be a mere contact. Energies count from the surface before the step, with any arriving gas far away. Atoms' moments are Hirshfeld's. The dipole is the whole cell's, and is positive where its positive end is on top. The room above a site is the mean distance to the inhibitors' nearest heavy atom from points 1.5, 3 and 4.5 Å above it, each counted up to 6 Å. Positions are those of the precursor and the atoms that hold it, with the vacuum along +z.", "rates": "Rates are by transition-state theory, from each named method's energies on r²SCAN+rVV10's structures, with a value for each temperature. The spread is the range of the methods' logarithms. rev-vdW-DF2 and optB88-vdW are close kin, so their agreement shows little. Gases are ideal, with their translation, rigid rotation, symmetry number and spin. Estimated vibrations come from a rule of ours, which turns a gas's rigid motions into soft vibrations and is fitted to calculated ones, so their prefactors are only typical ones. On 919 calculated states, most of them outside that fit, it misses the free energy's thermal part by 12% on average (about 13-fold in a rate at 280 °C), and by far more with bulky ligands, so it's shifted to match a like calculated state where there is one. For a bulky precursor that is bonded or reacting on an insulator's layer, that shift instead comes from fits of ours to how tightly its structure is held, made on about 4,000 calculated states. With each face left out in turn, they miss those states' thermal part by 5% on average (about threefold in a rate at 250 °C). They're less sure in the most crowded states, and at a top that is no saddle. On a conductor's layer the same fits are used, and are less sure, since they were made on insulators. They're corrected there by half of their mean miss on the clean face, for that precursor or else for others. Every site is taken to cover 0.2 nm², to match the calculated one, to ignore its neighbours and to trap each molecule that strikes it while it's empty. Desorption follows from that by detailed balance. “At once” marks a constant over kT/h, about 10¹³ s⁻¹, where this theory fails and no spread is given. A reaction's rate is how fast an unreacted site is converted for good, if that were its only reaction. A product can fall back until its by-product leaves, or until a further step uses it up, which is assumed to take a second. Only the time that a site spends unreacted is counted, so a rate can exceed that step's. An H atom that splits off an arriving molecule on a metal is assumed not to return. The rate includes the wait for a molecule, so it can't exceed the collisions, and methods that all reach that limit may still differ on the barrier. Tunnelling, other conformers and a weakly bound molecule's free gliding are left out, so the spread isn't the whole error. These are single steps on an ideal face, and not rates of growth."}, "known_errors": ["This method's transition states missed our check against measurements: r²SCAN+rVV10 put 18 of 19, mostly of small molecules on silicon and metals, lower against the gas than experiments do, and was off by 0.38 eV on average (76% of their mean size, or 3.7 decades in a rate at 250 °C), and rev-vdW-DF2 by 0.30 eV (59%). A second check judged r²SCAN+rVV10's mean errors by pass marks that we fixed beforehand. Its measurements are mostly of small molecules, and its desorptions mostly of weakly bound ones, near 200 K. The 55 free-energy barriers to desorption from metals were 22% off, mostly too high, which passes, but is no better than guessing one value for all (rev-vdW-DF2 was 30% off, mostly too low, and misses). Without Au and Ag r²SCAN+rVV10's error is 32%, which would miss. The 31 on bare oxides and graphite were 18% off, which passes (rev-vdW-DF2 was 29% off, and misses). The 20 prefactors of desorption were 1.5 decades off, mostly too high, which only just passes, but is no better than guessing one value for all. The 16 free-energy barriers to a first reaction on metals were 26% off, mostly too low, which misses (rev-vdW-DF2 was 26% off, mostly too low, and misses). The 14 free-energy barriers to a layer's decomposition on metals were 51% off, mostly too high, which misses, and is no better than guessing one value for all (rev-vdW-DF2 was 50% off, and misses). The worst was four times too high, in a perfect layer that left its fragments no free site, and 3 more layers gave no value. The 10 chances that a precursor reacts at a collision were 4.2 decades off, too high in 8, which misses, and is no better than guessing one value for all (rev-vdW-DF2 was 4.0 decades off, too high in 8, and misses). About half of those references are our estimates from the dose that saturates a face, whereas the calculation is for its best site. The 12 chances that H₂ or CH₄ reacts at a collision with a metal were 1.6 decades off, too high in 12, which passes (rev-vdW-DF2 was 1.0 decades off, too high in 10, and passes). The 43 full layers' densities were 27% off, which misses. On metals the outcome was right for 42 of 43 molecules that react on heating, and 18 of 27 that leave whole, which misses. Another 5 of its slowest cases hadn't ended. No rate was checked for a precursor of Mo, Ru or Hf, on a native oxide, or for any precursor on a layer.", "The layer is one packing in a small periodic cell, on an ideal slab, and a missing molecule repeats in every cell. A real layer has a range of gaps, and boundaries and dirt, and can spread aside to make room. A co-reactant can also change it, as by hydrolysing a silane's remaining ligands. So these numbers don't say whether a real film grows. No barrier in a layer has been checked against a measurement.", "Forty cases on layers were searched again, from another seed and with twice the effort. In r²SCAN+rVV10, 76 bound states moved by 0.06 eV on average (5% of the binding), and three were lower by 0.2 to 0.9 eV. 126 reactions' tops moved by 0.15 eV (13% of their mean distance from the gas's level): 12 were lower by 0.2 to 1.3 eV, and 14 higher by 0.2 to 1.0. So the fastest rate at 250 °C moved over a hundredfold on 17 of 75 faces. Both searches share their potentials and their rules for sites, and can miss the same path.", "Outside the rates, energies are electronic ones, extrapolated to no smearing, with no zero-point, thermal or entropy terms and no spin–orbit coupling. They hold for this slab and coverage, and the slab's size wasn't varied for this case.", "These are calculated steps on ideal slabs, and no forecast of whether or where a film grows, even where the methods agree. A rule that we built on such steps called 22 of 50 published cases of selective deposition rightly (44%), where always saying “no selectivity” gets 25."], "on_the_full_layer": {"the_layer_alone": {"room_above_the_roomiest_site_Å": 2.3, "work_function_eV": 3.09, "dipole_e_Å": 1.48}, "binding": {"value": {"quantity": "adsorption energy of the whole precursor, which is negative where it binds", "eV": {"r²SCAN+rVV10": -0.76, "optB88-vdW": -0.93, "rev-vdW-DF2": -0.63}, "agreement": "The slab's 3 methods with dispersion agree on the sign, and span 0.30 eV, or 39% of r²SCAN+rVV10's value."}, "held_by": "no bond or hydrogen bond, going by distances", "shortest_distances_Å": {"its H to an inhibitor's H": 2.15}, "height_of_its_Hf_above_the_undisturbed_layer's_highest_heavy_atom_Å": 3.4, "bader_charge_of_the_bound_molecule_e": 0.01}, "reactions": [{"sort": "scission of one of its C–H bonds", "equation": "Hf(NMe₂)₄ → C₈H₂₃HfN₄* + H*, by C–H scission", "outcome": "DFT converged a saddle, which in the learned potential leads from the whole precursor to the products. On the way in between the inhibitors, the potential found no hump that lay above both its own top of the reaction and a level 1.1 eV under the gas.", "doubts": ["Some of these results are doubtful; see the notes after them."], "values": [{"quantity": "energy of the saddle, from the layer and the gas apart", "eV": {"r²SCAN+rVV10": 1.58, "optB88-vdW": 1.41, "rev-vdW-DF2": 1.73}, "agreement": "The slab's 3 methods with dispersion agree on the sign, and span 0.32 eV, or 20% of r²SCAN+rVV10's value."}, {"quantity": "barrier, from the bound precursor to the saddle", "eV": {"r²SCAN+rVV10": 2.34, "optB88-vdW": 2.35, "rev-vdW-DF2": 2.37}, "agreement": "The slab's 3 methods with dispersion span 0.03 eV, or 1% of r²SCAN+rVV10's value."}, {"quantity": "that top less the same reaction's on the clean face, each from its own reactants apart, in its own cell and at its own best site, which needn't be the same one", "eV": {"r²SCAN+rVV10": 4.83, "optB88-vdW": 4.19, "rev-vdW-DF2": 4.55}, "agreement": "The slab's 3 methods with dispersion agree on the sign, and span 0.64 eV, or 13% of r²SCAN+rVV10's value."}, {"quantity": "reaction energy with all the products on the surface, from the layer and the gas apart", "eV": {"r²SCAN+rVV10": 0.35, "optB88-vdW": 0.27, "rev-vdW-DF2": 0.5}, "agreement": "The slab's 3 methods with dispersion agree on the sign, and span 0.23 eV, or 66% of r²SCAN+rVV10's value."}], "states": [{"state": "the reaction's top", "energy_eV": 1.58, "lengths_Å": {"C178–H183": 1.83, "H183–Mo85": 1.98, "C178–Mo85": 3.35}, "height_of_its_Hf_above_the_undisturbed_layer's_highest_heavy_atom_Å": 2.0, "bonded_neighbours_Å": {"Mo85": "H183 1.98, 10 Mo at 2.56 to 3.16", "C178": "H182 1.08, H181 1.08, N179 1.33", "H183": "Mo85 1.98, Mo80 1.99"}, "bader_charges_e": {"Mo85": 0.2, "C178": 0.53, "H183": -0.32}, "work_function_eV": 2.45, "dipole_e_Å": 2.03}, {"state": "the products on the surface", "energy_eV": 0.35, "lengths_Å": {"C178–H183": 5.11, "H183–Mo85": 1.88, "C178–Mo85": 6.14}, "height_of_its_Hf_above_the_undisturbed_layer's_highest_heavy_atom_Å": 3.8, "bonded_neighbours_Å": {"Mo85": "H183 1.88, O105 2.44, 10 Mo at 2.61 to 3.14", "C178": "H181 1.08, H182 1.08, N179 1.35", "H183": "Mo85 1.88, Mo80 1.96, Mo74 2.06"}, "bader_charges_e": {"Mo85": 0.33, "C178": 0.42, "H183": -0.45}, "moments_muB": {"cell": 0.84, "Mo85": 0.0, "C178": 0.46, "H183": 0.0}, "work_function_eV": 2.64, "dipole_e_Å": 1.87}], "positions_Å": {"the reaction's top": "Mo80 2.88 3.24 12.74; Mo85 0.37 2.76 12.61; Hf159 2.66 2.64 18.58; C160 3.49 -0.31 19.15; N161 2.45 0.67 18.97; C162 1.17 0.16 19.44; H163 4.44 0.05 18.75; H164 3.25 -1.25 18.63; H165 3.65 -0.55 20.21; H166 1.19 -0.04 20.52; H167 0.37 0.88 19.26; H168 0.90 -0.77 18.93; C169 -0.05 3.64 19.62; N170 1.37 3.53 19.86; C171 1.72 4.00 21.19; H172 -0.63 3.03 20.33; H173 -0.30 3.30 18.61; H174 -0.40 4.68 19.71; H175 2.79 3.89 21.37; H176 1.46 5.07 21.32; H177 1.19 3.44 21.97; C178 0.93 2.88 15.91; N179 1.71 3.43 16.83; C180 1.78 4.89 16.95; H181 0.91 1.80 15.85; H182 0.07 3.40 15.50; H183 1.55 2.95 14.19; H184 1.02 5.28 17.63; H185 1.68 5.39 15.98; H186 2.76 5.15 17.35; C187 5.76 2.78 19.07; N188 4.47 3.44 19.05; C189 4.59 4.84 19.44; H190 5.69 1.76 18.69; H191 6.18 2.74 20.08; H192 6.49 3.31 18.43; H193 3.62 5.33 19.46; H194 5.24 5.39 18.75; H195 5.03 4.93 20.44"}, "notes_on_the_results": {"doubts": ["Its product has a HfC₈H₂₃N₄ with no bond to the face or the layer. Whether that would stay wasn't calculated."]}}, {"sort": "scission of its Hf–NMe₂ bond", "equation": "Hf(NMe₂)₄ → Hf(NMe₂)₃* + NMe₂*"}, {"sort": "an attack at the O that anchors the inhibitor, with a ligand going to the face's Mo", "equation": "[C₅H₇O₂]* + Hf(NMe₂)₄ → NMe₂* + [C₅H₇O₂]Hf(NMe₂)₃*", "outcome": "DFT converged a saddle.", "doubts": ["Its way in between the inhibitors wasn't followed all the way from the gas, and may have a higher point.", "Some of these results are doubtful; see the notes after them."], "values": [{"quantity": "energy of the saddle, from the layer and the gas apart", "eV": {"r²SCAN+rVV10": 2.18, "optB88-vdW": 2.08, "rev-vdW-DF2": 2.47}, "agreement": "The slab's 3 methods with dispersion agree on the sign, and span 0.39 eV, or 18% of r²SCAN+rVV10's value."}, {"quantity": "barrier, from the bound precursor to the saddle", "eV": {"r²SCAN+rVV10": 2.94, "optB88-vdW": 3.02, "rev-vdW-DF2": 3.1}, "agreement": "The slab's 3 methods with dispersion span 0.16 eV, or 5% of r²SCAN+rVV10's value."}, {"quantity": "reaction energy with all the products on the surface, from the layer and the gas apart", "eV": {"r²SCAN+rVV10": 1.24, "optB88-vdW": 0.87, "rev-vdW-DF2": 1.35}, "agreement": "The slab's 3 methods with dispersion agree on the sign, and span 0.48 eV, or 39% of r²SCAN+rVV10's value."}], "states": [{"state": "the reaction's top", "energy_eV": 2.18, "lengths_Å": {"Hf159–O105": 2.11, "Hf159–N161": 2.92, "N161–Mo85": 2.26, "O105–Mo85": 4.23}, "height_of_its_Hf_above_the_undisturbed_layer's_highest_heavy_atom_Å": 1.2, "bonded_neighbours_Å": {"Mo85": "N161 2.26, 10 Mo at 2.66 to 3.25", "O105": "C104 1.28, Hf159 2.11", "Hf159": "N179 2.04, N188 2.05, N170 2.07, O105 2.11, H167 2.26, C162 2.80", "N161": "C160 1.44, C162 1.44, Mo85 2.26"}, "bader_charges_e": {"Mo85": 0.33, "O105": -1.27, "Hf159": 2.47, "N161": -1.14}, "work_function_eV": 3.08, "dipole_e_Å": 1.49}, {"state": "the products on the surface", "energy_eV": 1.24, "lengths_Å": {"Hf159–O105": 1.98, "Hf159–N161": 5.25, "N161–Mo85": 2.05, "O105–Mo85": 5.23}, "height_of_its_Hf_above_the_undisturbed_layer's_highest_heavy_atom_Å": 2.6, "bonded_neighbours_Å": {"Mo85": "N161 2.05, 10 Mo at 2.64 to 3.34", "O105": "C104 1.34, Hf159 1.98", "Hf159": "O105 1.98, N179 2.01, N188 2.02, N170 2.04, C178 2.86", "N161": "C160 1.45, C162 1.46, Mo85 2.05"}, "bader_charges_e": {"Mo85": 0.41, "O105": -1.29, "Hf159": 2.45, "N161": -1.14}, "work_function_eV": 2.64, "dipole_e_Å": 1.87}], "notes_on_the_results": {"doubts": ["Its saddle wasn't followed down to the reactants and the products."]}}], "rates": {"celsius": [150, 250, 350], "gas_pressure_Pa": 10, "log10_collisions_with_a_site_per_second": [4.1, 4.1, 4.0], "the_whole_molecule": {"vibrations": "estimated", "entropy_of_adsorption_J_per_mol_K_at_250_C_and_1_bar": -215, "desorption": {"log10_prefactor_per_second_at_250_C": 19.1, "arrhenius_activation_energy_eV_at_250_C": {"r²SCAN+rVV10": 0.65, "optB88-vdW": 0.82}, "log10_rate_constant_per_second": {"r²SCAN+rVV10": [11.3, 12.8, "at once"], "rev-vdW-DF2": [12.9, "at once", "at once"], "optB88-vdW": [9.3, 11.2, 12.4], "spread": [3.6, null, null]}}, "log10_share_of_sites_taken_if_it_did_not_react": {"r²SCAN+rVV10": [-7.2, -8.7, -9.8], "rev-vdW-DF2": [-8.7, -10.0, -10.8], "optB88-vdW": [-5.2, -7.1, -8.4], "spread": [3.5, 2.9, 2.4]}}, "reactions": [{"equation": "Hf(NMe₂)₄ → C₈H₂₃HfN₄* + H*, by C–H scission", "vibrations": "estimated", "over_its_transition_state_from_the_bound_molecule": {"log10_prefactor_per_second_at_250_C": 10.7, "arrhenius_activation_energy_eV_at_250_C": {"r²SCAN+rVV10": 2.14, "rev-vdW-DF2": 2.17, "optB88-vdW": 2.14}, "log10_rate_constant_per_second": {"r²SCAN+rVV10": [-14.8, -9.9, -6.6], "rev-vdW-DF2": [-15.1, -10.1, -6.8], "optB88-vdW": [-14.8, -9.9, -6.6], "spread": [0.3, 0.2, 0.2]}}, "log10_reverse_rate_constant_per_second": {"r²SCAN+rVV10": [-5.1, -2.2, -0.3], "rev-vdW-DF2": [-5.2, -2.3, -0.4], "optB88-vdW": [-4.1, -1.4, 0.4], "spread": [1.1, 0.9, 0.8]}, "log10_chance_that_a_colliding_molecule_reacts_before_it_leaves": {"r²SCAN+rVV10": [-26.1, -22.7, -20.4], "rev-vdW-DF2": [-27.9, -24.2, -21.7], "optB88-vdW": [-24.1, -21.1, -19.1], "spread": [3.8, 3.1, 2.6]}, "log10_rate_per_site_per_second_if_it_were_the_only_reaction": {"r²SCAN+rVV10": [-22.0, -18.7, -16.4], "rev-vdW-DF2": [-23.8, -20.1, -17.6], "optB88-vdW": [-20.0, -17.0, -15.0], "spread": [3.8, 3.1, 2.6]}}, {"equation": "Hf(NMe₂)₄ → Hf(NMe₂)₃* + NMe₂*"}, {"equation": "[C₅H₇O₂]* + Hf(NMe₂)₄ → NMe₂* + [C₅H₇O₂]Hf(NMe₂)₃*, where the inhibitor's group is in square brackets", "note": "By r²SCAN+rVV10 at 250 °C its product mostly falls back, so its rate rests on the assumed further step, and would be higher if that is quicker.", "vibrations": "estimated", "over_its_transition_state_from_the_bound_molecule": {"log10_prefactor_per_second_at_250_C": 8.7, "log10_rate_constant_per_second": {"r²SCAN+rVV10": [-25.0, -18.6, -14.2], "rev-vdW-DF2": [-27.0, -20.2, -15.5], "optB88-vdW": [-26.0, -19.4, -14.8], "spread": [2.0, 1.6, 1.3]}}, "log10_rate_per_site_per_second_if_it_were_the_only_reaction": {"r²SCAN+rVV10": [-32.2, -28.1, -26.2], "rev-vdW-DF2": [-35.7, -30.2, -27.1], "optB88-vdW": [-31.1, -26.5, -23.5], "spread": [4.6, 3.7, 3.6]}}]}}, "on_the_layer_with_one_molecule_missing": {"the_layer_alone": {"room_above_the_roomiest_site_Å": 2.4, "work_function_eV": 3.39, "dipole_e_Å": 1.23}, "binding": {"value": {"quantity": "adsorption energy of the whole precursor, which is negative where it binds", "eV": {"r²SCAN+rVV10": -0.83, "optB88-vdW": -0.99, "rev-vdW-DF2": -0.66}, "agreement": "The slab's 3 methods with dispersion agree on the sign, and span 0.33 eV, or 40% of r²SCAN+rVV10's value."}, "held_by": "no bond or hydrogen bond, going by distances", "shortest_distances_Å": {"its H to an inhibitor's O": 2.41}, "height_of_its_Hf_above_the_undisturbed_layer's_highest_heavy_atom_Å": 3.0, "bader_charge_of_the_bound_molecule_e": -0.01}, "reactions": [{"sort": "scission of one of its C–H bonds", "equation": "Hf(NMe₂)₄ → C₈H₂₃HfN₄* + H*, by C–H scission"}, {"sort": "scission of its Hf–NMe₂ bond", "equation": "Hf(NMe₂)₄ → Hf(NMe₂)₃* + NMe₂*", "outcome": "DFT converged a saddle. On the way in between the inhibitors, the potential found no hump that lay above both its own top of the reaction and a level 1.1 eV under the gas.", "doubts": ["Some of these results are doubtful; see the notes after them."], "values": [{"quantity": "energy of the saddle, from the layer and the gas apart", "eV": {"r²SCAN+rVV10": 0.36, "optB88-vdW": 0.42, "rev-vdW-DF2": 0.72}, "agreement": "The slab's 3 methods with dispersion agree on the sign, and span 0.36 eV, or 100% of r²SCAN+rVV10's value."}, {"quantity": "barrier, from the bound precursor to the saddle", "eV": {"r²SCAN+rVV10": 1.19, "optB88-vdW": 1.41, "rev-vdW-DF2": 1.38}, "agreement": "The slab's 3 methods with dispersion span 0.22 eV, or 18% of r²SCAN+rVV10's value."}, {"quantity": "that top less the same reaction's on the clean face, each from its own reactants apart, in its own cell and at its own best site, which needn't be the same one", "eV": {"r²SCAN+rVV10": 3.56, "optB88-vdW": 3.17, "rev-vdW-DF2": 3.46}, "agreement": "The slab's 3 methods with dispersion agree on the sign, and span 0.39 eV, or 11% of r²SCAN+rVV10's value."}, {"quantity": "reaction energy with all the products on the surface, from the layer and the gas apart", "eV": {"r²SCAN+rVV10": -0.81, "optB88-vdW": -0.92, "rev-vdW-DF2": -0.58}, "agreement": "The slab's 3 methods with dispersion agree on the sign, and span 0.34 eV, or 42% of r²SCAN+rVV10's value."}], "states": [{"state": "the reaction's top", "energy_eV": 0.36, "lengths_Å": {"Hf145–N147": 2.75, "Hf145–Mo73": 4.19, "N147–Mo72": 2.57}, "height_of_its_Hf_above_the_undisturbed_layer's_highest_heavy_atom_Å": 0.9, "bonded_neighbours_Å": {"Mo72": "O109 2.23, N147 2.57, 10 Mo at 2.65 to 3.25", "Mo73": "N147 2.16, 10 Mo at 2.62 to 3.33", "Hf145": "N156 2.02, N174 2.04, N165 2.11, N147 2.75, H150 2.25, H152 2.31, O119 2.28, C148 2.78, C146 2.81", "N147": "C146 1.46, C148 1.46, Mo73 2.16, Mo72 2.57, Hf145 2.75"}, "bader_charges_e": {"Mo72": 0.33, "Mo73": 0.32, "Hf145": 2.44, "N147": -1.21}, "work_function_eV": 3.06, "dipole_e_Å": 1.51}, {"state": "the products on the surface", "energy_eV": -0.81, "lengths_Å": {"Hf145–N147": 4.95, "Hf145–Mo73": 5.84, "N147–Mo72": 2.24}, "height_of_its_Hf_above_the_undisturbed_layer's_highest_heavy_atom_Å": 2.1, "bonded_neighbours_Å": {"Mo72": "O109 2.21, N147 2.24, 10 Mo at 2.62 to 3.33", "Mo73": "N147 2.16, 10 Mo at 2.61 to 3.22", "Hf145": "N165 2.01, N174 2.01, N156 2.03, O119 2.06", "N147": "C146 1.45, C148 1.46, Mo73 2.16, Mo72 2.24"}, "bader_charges_e": {"Mo72": 0.53, "Mo73": 0.29, "Hf145": 2.43, "N147": -1.17}, "work_function_eV": 2.64, "dipole_e_Å": 1.86}], "notes_on_the_results": {"doubts": ["Its saddle wasn't followed down to the reactants and the products."]}}, {"sort": "an attack at the O that anchors the inhibitor, with a ligand going to the face's Mo", "equation": "[C₅H₇O₂]* + Hf(NMe₂)₄ → NMe₂* + [C₅H₇O₂]Hf(NMe₂)₃*", "outcome": "DFT converged a saddle, which in the learned potential leads from the whole precursor to the products. On the way in between the inhibitors, the potential found no hump that lay above both its own top of the reaction and a level 1.1 eV under the gas.", "values": [{"quantity": "energy of the saddle, from the layer and the gas apart", "eV": {"r²SCAN+rVV10": 0.19, "optB88-vdW": 0.35, "rev-vdW-DF2": 0.56}, "agreement": "The slab's 3 methods with dispersion agree on the sign, and span 0.37 eV, or 195% of r²SCAN+rVV10's value."}, {"quantity": "barrier, from the bound precursor to the saddle", "eV": {"r²SCAN+rVV10": 1.02, "optB88-vdW": 1.34, "rev-vdW-DF2": 1.22}, "agreement": "The slab's 3 methods with dispersion span 0.32 eV, or 31% of r²SCAN+rVV10's value."}, {"quantity": "reaction energy with all the products on the surface, from the layer and the gas apart", "eV": {"r²SCAN+rVV10": -0.23, "optB88-vdW": -0.07, "rev-vdW-DF2": 0.16}, "agreement": "The slab's 3 methods with dispersion disagree on the sign, and span 0.39 eV, or 170% of r²SCAN+rVV10's value."}], "states": [{"state": "the reaction's top", "energy_eV": 0.19, "lengths_Å": {"Hf145–O137": 3.07, "Hf145–N147": 2.28, "N147–Mo85": 2.93}, "height_of_its_Hf_above_the_undisturbed_layer's_highest_heavy_atom_Å": 0.9, "bonded_neighbours_Å": {"Mo85": "H154 1.98, C148 2.60, 10 Mo at 2.69 to 3.22", "O137": "C135 1.37, Mo81 2.02", "Hf145": "N165 2.01, N156 2.08, N174 2.12, N147 2.28, O133 2.21", "N147": "C148 1.40, C146 1.45, Hf145 2.28"}, "bader_charges_e": {"Mo85": 0.17, "O137": -1.16, "Hf145": 2.51, "N147": -1.19}, "work_function_eV": 3.51, "dipole_e_Å": 1.13}, {"state": "the products on the surface", "energy_eV": -0.23, "lengths_Å": {"Hf145–O137": 2.52, "Hf145–N147": 3.79, "N147–Mo85": 2.14}, "height_of_its_Hf_above_the_undisturbed_layer's_highest_heavy_atom_Å": 0.9, "bonded_neighbours_Å": {"Mo85": "N147 2.14, 10 Mo at 2.58 to 3.20", "O137": "C135 1.38, Mo81 2.14, Hf145 2.52", "Hf145": "N165 2.05, N156 2.06, N174 2.08, O133 2.20, O137 2.52, H152 2.31, C134 2.61, C132 2.69", "N147": "C148 1.45, C146 1.47, Mo85 2.14, Mo86 2.28"}, "bader_charges_e": {"Mo85": 0.31, "O137": -1.2, "Hf145": 2.47, "N147": -1.17}, "work_function_eV": 3.31, "dipole_e_Å": 1.29}], "notes_on_the_results": {"doubts": ["The search met a form of the layer that lies 0.23 eV below the one that it was given, and its energies count from that."]}}], "rates": {"celsius": [150, 250, 350], "gas_pressure_Pa": 10, "log10_collisions_with_a_site_per_second": [4.1, 4.1, 4.0], "the_whole_molecule": {"vibrations": "estimated", "entropy_of_adsorption_J_per_mol_K_at_250_C_and_1_bar": -215, "desorption": {"log10_prefactor_per_second_at_250_C": 19.1, "arrhenius_activation_energy_eV_at_250_C": {"r²SCAN+rVV10": 0.72, "optB88-vdW": 0.88}, "log10_rate_constant_per_second": {"r²SCAN+rVV10": [10.5, 12.2, "at once"], "rev-vdW-DF2": [12.6, "at once", "at once"], "optB88-vdW": [8.6, 10.7, 12.0], "spread": [4.0, null, null]}}, "log10_share_of_sites_taken_if_it_did_not_react": {"r²SCAN+rVV10": [-6.4, -8.1, -9.2], "rev-vdW-DF2": [-8.4, -9.7, -10.6], "optB88-vdW": [-4.5, -6.6, -7.9], "spread": [3.9, 3.1, 2.7]}}, "reactions": [{"equation": "Hf(NMe₂)₄ → C₈H₂₃HfN₄* + H*, by C–H scission"}, {"equation": "Hf(NMe₂)₄ → Hf(NMe₂)₃* + NMe₂*", "vibrations": "estimated", "over_its_transition_state_from_the_bound_molecule": {"log10_prefactor_per_second_at_250_C": 7.8, "log10_rate_constant_per_second": {"r²SCAN+rVV10": [-5.4, -2.9, -1.2], "rev-vdW-DF2": [-7.7, -4.7, -2.7], "optB88-vdW": [-7.9, -5.0, -2.9], "spread": [2.5, 2.1, 1.7]}}, "log10_rate_per_site_per_second_if_it_were_the_only_reaction": {"r²SCAN+rVV10": [-11.8, -11.0, -10.5], "rev-vdW-DF2": [-16.1, -14.5, -13.3], "optB88-vdW": [-12.5, -11.5, -10.9], "spread": [4.3, 3.5, 2.8]}}, {"equation": "[C₅H₇O₂]* + Hf(NMe₂)₄ → NMe₂* + [C₅H₇O₂]Hf(NMe₂)₃*, where the inhibitor's group is in square brackets", "note": "By r²SCAN+rVV10 at 150 °C its product mostly falls back, so its rate rests on the assumed further step, and would be higher if that is quicker.", "vibrations": "estimated", "over_its_transition_state_from_the_bound_molecule": {"log10_prefactor_per_second_at_250_C": 8.5, "log10_rate_constant_per_second": {"r²SCAN+rVV10": [-2.4, -0.3, 1.1], "rev-vdW-DF2": [-4.8, -2.2, -0.5], "optB88-vdW": [-6.2, -3.4, -1.5], "spread": [3.8, 3.1, 2.6]}}, "log10_rate_per_site_per_second_if_it_were_the_only_reaction": {"r²SCAN+rVV10": [-16.8, -17.5, -18.0], "rev-vdW-DF2": [-21.5, -21.3, -21.1], "optB88-vdW": [-18.8, -19.1, -19.3], "spread": [4.7, 3.8, 3.1]}}]}}, "run_times": ["annealing of the layer with the learned potential PET-MAD and D3(BJ), 2 runs (144 to 158 atoms): 335 to 1,003 s each on 16 vCPUs (AMD EPYC).", "search for the precursor's poses on the layer with the learned potential PET-MAD and D3(BJ), 2 runs (181 to 195 atoms): 879 to 1,215 s each on 16 vCPUs (AMD EPYC).", "search for the precursor's reaction in the layer with the learned potential PET-MAD and D3(BJ), 6 runs (181 to 195 atoms): 2,403 to 5,917 s each on 16 vCPUs (AMD EPYC).", "r²SCAN+rVV10 relaxation of a molecule in the DFT code, with the learned potential PET-MAD choosing the steps (37 atoms): 101 s on 16 vCPUs (AMD EPYC).", "r²SCAN+rVV10 single point of a molecule in the DFT code, with a search for lower electronic states (37 atoms): 54 s on 16 vCPUs (AMD EPYC).", "r²SCAN+rVV10 relaxation, with the learned potential PET-MAD choosing the steps, 23 runs (144 to 195 atoms): 134 to 2,413 s each on 16 vCPUs (AMD EPYC, Intel Xeon).", "anneals by molecular dynamics, and relaxations with a learned potential, and not DFT, 12 runs (181 to 195 atoms): 55 to 142 s each on one shared H100.", "r²SCAN+rVV10 single point, with a search for lower electronic states, 16 runs (144 to 195 atoms): 1,784 to 3,056 s each on 16 vCPUs (AMD EPYC, Intel Xeon).", "r²SCAN+rVV10 search for a saddle in the DFT code, with the learned potential PET-MAD choosing the steps, 9 runs (181 to 195 atoms): 682 to 4,827 s each on 16 vCPUs (AMD EPYC, Intel Xeon).", "r²SCAN+rVV10 relaxation, with the learned potential PET-MAD choosing the steps (195 atoms): 1,460 s on 32 vCPUs (AMD EPYC).", "r²SCAN+rVV10 single point, with a search for lower electronic states (195 atoms): 793 s on 32 vCPUs (AMD EPYC).", "r²SCAN+rVV10 held relaxation, with the learned potential PET-MAD choosing the steps (195 atoms): 793 s on 16 vCPUs (AMD EPYC).", "rev-vdW-DF2 single point, with a search for lower electronic states, 15 runs (144 to 195 atoms): 760 to 1,440 s each on 16 vCPUs (AMD EPYC, Intel Xeon).", "optB88-vdW single point, with a search for lower electronic states, 15 runs (144 to 195 atoms): 782 to 2,420 s each on 16 vCPUs (AMD EPYC, Intel Xeon).", "rev-vdW-DF2 single point of a molecule in the DFT code, with a search for lower electronic states (37 atoms): 31 s on 16 vCPUs (AMD EPYC).", "optB88-vdW single point of a molecule in the DFT code, with a search for lower electronic states (37 atoms): 23 s on 16 vCPUs (AMD EPYC).", "rev-vdW-DF2 single point, with a search for lower electronic states (195 atoms): 862 s on 32 vCPUs (Intel Xeon).", "optB88-vdW single point, with a search for lower electronic states (195 atoms): 594 s on 32 vCPUs (Intel Xeon)."]}